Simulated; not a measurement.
{"formula": "CsLuCuTe3", "space_group": "P2_1/m", "property": "plasma frequency and Fermi velocity", "method": {"name": "r²SCAN+rVV10", "program": "The DFT code and BoltzTraP2 26.3.1", "known_error": "In our tests on 28 metals, its plasma frequencies missed the measured ones by 13% in the median and were mostly too high, most of all in the magnets Fe and FeSn, at 1.7 and 2.6 times the measured."}, "notes": ["BoltzTraP2 interpolated the bands from 7986 irreducible k-points. The sums over the Fermi surface are at 300 K, without spin–orbit coupling. The plasma frequency is Drude's, unscreened. All electrons are taken to have one mean free path λ, which isn't calculated. Correlations that make electrons heavier are left out."], "caution": "Some of these results are doubtful; see the notes after them.", "structure": {"cell": {"a": 10.393, "b": 4.169, "c": 10.615, "beta": 116}, "sites": [["Cs", "2e", 0.2208, 0.25, 0.2463], ["Lu", "2e", 0.6776, 0.25, 0.1449], ["Cu", "2e", 0.0796, 0.25, 0.5939], ["Te", "2e", 0.1171, 0.25, 0.8531], ["Te", "2e", 0.5199, 0.25, 0.8319], ["Te", "2e", 0.8021, 0.25, 0.4616]], "relaxed_in": "r²SCAN+rVV10", "starting_structure": "a calculated one from the Open Quantum Materials Database"}, "values": {"plasma_frequency_eV": 2.07, "rms_fermi_velocity_1e5_m_per_s": 3.66, "resistivity_times_mean_free_path_1e-16_ohm_m2": 47.3, "lowest_plasma_frequency_eV": 0.16, "highest_plasma_frequency_eV": 2.78, "resistivity_times_mean_free_path_along_best_axis_1e-16_ohm_m2": 27.0, "resistivity_times_mean_free_path_along_worst_axis_1e-16_ohm_m2": null}, "ground_state": {"method": "r²SCAN+rVV10", "program": "dft", "energy_above_hull_meV_per_atom": 26, "magnetic_order": "none"}, "notes_on_the_results": {"notes": ["The plasma frequency is 2.78 eV along b, 2.25 along [101] and 0.16 at 2° from [10−1], with a root mean square of 2.07. On their own k-mesh, these sums have 0.42 states per eV and atom at the Fermi level.", "The resistivity times λ is 27.0 × 10⁻¹⁶ Ω m² along b, 38.0 along [101] and 6900 along [10−1], with a harmonic mean of 47.3. A product of over 999 isn't given as a value, since it is only rough, and the k-mesh's noise can make it far too low.", "A plasma frequency under 0.2 eV may be mostly the k-mesh's noise."]}, "run_times": {"this_property": ["r²SCAN+rVV10 single point with band energies, 22 runs (12 atoms, 120 k-points): from 19 s (bands at 320 k-points) to 97 s (bands at 888 k-points) on 16 vCPUs, summing to 16 min.", "BoltzTraP2, band interpolation and Boltzmann transport, 5 runs (12 atoms): from 2 s (5 bands, 56 irreducible k-points) to 36 s (6 bands, 2,749 irreducible k-points) on 4 vCPUs (AMD EPYC), summing to 47 s.", "BoltzTraP2, band interpolation and Boltzmann transport (12 atoms, 6 bands, 7,986 irreducible k-points): 3.0 min on 32 vCPUs (AMD EPYC).", "Together these used 5.9 vCPU-hours."]}}